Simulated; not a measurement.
{"film": "CuAl", "face": "η₂-CuAl(001)", "precursor": "Cu(hfac)2", "co_reactants": ["AlCl3", "H2"], "abbreviations": {"Hhfac": "hexafluoroacetylacetone (enol), C5H2O2F6", "hfac": "hexafluoroacetylacetonate, C5HO2F6"}, "about": "A calculated cycle of thermal atomic layer deposition (ALD), in growth on one face of the film itself, so it says nothing of nucleation on another material. Its values are calculated, and use a measurement only where they say so. The precursor and the process may never have been tried, and volatility wasn't calculated. * marks an adsorbed species, (g) a gas and (s) a solid. Formulas show which atoms are joined, and no multiple bonds.", "caveat": "In rev-vdW-DF2's tests of this slab with Cl, CO and an adatom, a finer k-mesh than the energies' moved an energy of adsorption by up to 0.02 eV (1.6%), a wider cell (where the site was the same) by 0.01 eV (1.1%), and more held layers by 0.05 eV (3.6%), where the percentages are of those energies' mean size. The film is taken to be this form of the crystal, though it may grow in another, or be amorphous.", "series": ["Thermal ALD on η₂-CuAl(001) with AlCl3 and then H2, in which the metal's precursor changes", "Thermal ALD on η₂-CuAl(001) from Cu(hfac)2, in which the co-reactant changes", "Thermal ALD from Cu(hfac)2 and AlCl3 and then H2, in which the film or its face changes"], "conditions": "Cu(hfac)2 at 10 Pa for 2 s, then AlCl3 at 100 Pa for 10 s, then H2 at 100 Pa for 10 s, each followed by 5 s in vacuum. Single AlCl3 units are in equilibrium with larger molecules, which are taken to land as such units with no barrier.", "method": {"slab": "The slab was cut from the crystal at rev-vdW-DF2's lattice (a = 12.064, b = 4.085, c = 6.914 Å), and is 11.3 Å thick, with its lowest 70% of atoms held and Al and Cu outermost. That cell is monoclinic, with β = 124.9°. In rev-vdW-DF2 it had the lowest surface energy of 43 endings of 6 low-index faces that aren't polar, each in its smallest cell, at chemical potentials midway between those of the film's equilibria with its two neighbouring solids.", "dft": "Plane-wave PAW DFT in our DFT code. Each adsorbed fragment and each step was calculated alone on a slab about 11 to 14 Å wide. Learned potentials proposed poses and paths, and rev-vdW-DF2 gave the structures and the adsorbates' harmonic vibrations. r²SCAN+rVV10, optB88-vdW and RPBE are single points on those. optB88-vdW is close kin to rev-vdW-DF2, so their agreement shows little. RPBE has no dispersion, and can leave a molecule unbound on those structures, which acts as a false barrier to its landing, so its kinetics means little for bulky precursors.", "network": "The steps were listed by rule: the loss of each ligand, the scissions of small fragments, chosen transfers of H and of ligands, and the ways to volatile products. A step outside that list may be faster. A metal complex or silane that any of our cycles doses is taken only in the pose in which it lands, even where a step makes it on the face. Some have a form that is lower by 0.2 to about 2 eV, so such a step can be far too slow. A larger ligand breaks down only by the one or two routes that a rough search with the learned potential PET-MAD found easiest, and takes H in one order. That choice matters: for one Ru precursor, adding other cycles' carbon fragments cut the growth 7 to 600 times, and the precursor's own deposition thousands of times. The co-reactant by itself runs on all this cycle's steps, which depend on the precursor's ligands, so its own deposit, and whether growth counts as self-limited, can differ greatly between cycles on one face.", "rates": "Harmonic transition-state theory, on the adsorbates' own modes less a saddle's lowest, with those under 50 cm⁻¹ raised to that, and ideal gases with their full entropy. There's no tunnelling, and equivalent paths count once. Diffusion and a molecule's landing in its adsorbed state are assumed to have no barrier. An atom joins or leaves a solid, with no barrier, as a bare adatom. On a flat face a lone one usually lies well above the solid, so the last ligand may leave more easily at a real step or island. A metal atom can also do so with one of the face's O, as at a kink, and in a further run with one halogen. Either can give etching, which may or may not be real. Where DFT's layers of a compound film's own elements, or of Al or Zn, gather into islands, atoms also pass straight between those and the solids, which can speed etching as well as growth, though a step's values are a lone adatom's. Other atoms first have to leave theirs.", "simulation": "Our own mean-field rate equations, with 15 sites a nm² and nothing fitted to measurements, ran from the clean face for up to 100 cycles. Residues can go on building up for thousands, so even a growth that isn't marked as still changing may later fall, or stop. By-products never return, one with a metal, Si or B but no C or H leaves no faster than its vapour pressure in that functional allows (where it isn't also a reactant, and the calculated solids and 100 Pa of O2 can make it up; RPBE's is often many powers of ten above the others', and can give false etching), and the face keeps its structure. In a cycle, residues stay on top and block the face, and a solid that their chemical potentials favour is only noted. The precursor was also run by itself, on the steps that all its cycles on this face share, and once more with its metal's carbides, nitrides, oxides and phosphides free to grow and one atomic layer of the film within reach. Any carbon of its own can also become graphite, with no barrier, in a third such run, and in no other. In those three its own O, and its N except on a nitride, are crowded as its other fragments are. No other solid has a surface of its own, so the model can miss the growth of an oxide that ends a real window. The cycles ended sooner only where they repeated exactly, or were very slow to integrate. Any others are marked as still changing if their deposit varied by over 5% plus 0.005 atoms a nm² in the last 30, unless they swing. A swing's mean can depend on the time steps. The metal and each calculated compound of the film's two elements can grow, with no barrier to nucleation or to mixing, though a bare metal atom reaches a compound only through its pure solid, and one atomic layer of the earlier film can react in each cycle, or in the whole of a reactant's run by itself. Many windows rest on that depth. Bare foreign adatoms that are under 1e-20 a site name no solid, unless the face also holds islands of them, or bare carbon chains.", "crowding": "A fragment's binding weakens as in DFT's layers of it, or of one with the same two or more atoms other than H, and steeply beyond the densest, which a small cell can make too sharp for a large ligand. Any other, and NH3, is raised by the layer's spreading pressure times its van der Waals footprint, and if it's volatile by at most its binding. Any attraction in DFT's layers is left out, unless single atoms gather into islands. A gas with a calculated vapour pressure counts as volatile above 1e-4 Pa, a sharp switch that can itself start or stop the growth. Only this cycle's own layers lend their curves, so another cycle on this face may crowd the same fragment differently. A molecule that may lie on top of the layer takes almost no room, so one that evaporates slowly can pile up past a layer. A metal complex's saddle is raised as its reactants are, and any other by the mean of its two sides. There are no hydrogen bonds between unlike species, so NH3 and H2O are hindered too much. In 5678 of our rev-vdW-DF2 calculations of a fragment or a saddle in a layer of another, made after this rule was chosen, the mean rise was 0.52 eV, and 0.80 eV by this rule, whose mean error was 0.50 eV (77% of the rises' mean size). 40% of those layers were of O, CO, Cl or F, and 75% on pure metals. A full layer can jam, since a step's products need their whole size in it, which can give a false lack of growth. Growth can be very sensitive to those sizes: making one residue 7% smaller cut one cycle's a hundredfold, and giving fragments that differ only in H their own sizes, in place of one, moved some onsets by over 200 K, in several functionals alike. The model also assumes that H crowds only H, that bare metal atoms crowd only each other, that a co-reactant's own O, N, halogen, Si, B, Al or Zn species crowd only each other (but for O beside a halide or oxide precursor), and that all the rest crowd each other. In DFT's layers those groups do crowd each other. The assumption stands in for a real layer's defects and for reactions on top of it, so the groups' amounts can add up to more than a real face holds. One further run has a single group. Where a layer was calculated in two cells, and its lone fragment binds more strongly in the wider one than in the narrower, that gain is left out, as is any smaller repulsion."}, "checks_against_measurements": ["This model missed our pass mark against published processes (70% of each outcome right, and temperatures within 50 K, better than guessing their median and 75% in order). So did an earlier version, whose cases guided its changes. It ran at its own doses, on flat faces, and is fitted to no case, but wasn't built blind to any. Growth counted, self-limited or not, at any temperature that the paper tried, unless one foreign solid stayed favoured. The figures are rev-vdW-DF2's. Its new cases are too few for a pass. Of 6 processes that grew the metal, it grew it in 3, but all of those are just old cases with one more dose. In 6 that grew an oxide or a nitride, it grew no metal, but nothing else either. For 7 precursors, its temperatures of decomposition were a mean 219 K from the published ones (42% of the absolute temperature; +162 K with its sign), or 120 K (23%; +40 K) if their carbon can become graphite, against 85 K for guessing their median. Many of the published ones are only upper bounds, and one is disputed. On the old cases, which are no test of the changes, it grew the metal in 19 of the 24 that did (RPBE in 4, and rev-vdW-DF2 in 2 if every adsorbate crowds every other), and wrongly in 3 of the 11 that didn't. It was off by 78 K (16%; +58 K) in 18 lowest reported temperatures of growth, against 47 K for guessing, and by 267 K (50%; +255 K) in 8 of decomposition, or 126 K (24%; +37 K) with graphite, against 86 K. Temperatures outside 50 to 650 °C count as those ends, and without graphite 9 of the 15 precursors didn't decompose below 650 °C. Most of the processes that grew the metal burn the ligands of Ru, Rh or Ir, and none confirms the model's growth from a chloride, or of a silicide or an aluminide.", "The model also missed our pass mark on published processes for Co, Cu, Ni, Pt, W and four nitrides, with no silicide or aluminide among them. They were listed beforehand, but the model was then changed after runs on closely related cycles, and a few weren't calculated. In rev-vdW-DF2 it grew the metal in 13 of 15 that did (7 if every adsorbate crowds every other, and 4 in RPBE), though two of those were only a Cu precursor's own decomposition. The count stayed at 13 until more of nitrogen's steps were added, which made it 14, but that came after these results had been seen, so the gain is no test. It grew the metal in just 2 of 12 more that had been set aside as poorer tests. It grew a conducting nitride in 2 of 10 that did, and only from 450 °C. Of 28 that gave an oxide, another nitride or nothing, it wrongly grew the conductor in 11 (4 with that crowding), and nothing in 14. With O₂ or O₃ as the only co-reactant, all 12 processes of Co, Cu, Ni and W really gave oxides, but it gave the metal in 7. It was off by a mean 122 K (23% of the absolute temperature; +89 K with its sign) in 11 lowest reported temperatures of growth, most of all on the nitrides, against 79 K for guessing their median. In 11 temperatures of decomposition, many only bounds and none on Cu or Ni, it was off by 264 K (51%; +264 K), or 135 K (26%; +84 K) with graphite, against 66 K. Those figures count as 650 °C the 2 that didn't grow below that, and the 7 that didn't decompose (1 with graphite).", "Against the tabulated enthalpies of 26 whole reactions of 12 precursors (halides, carbonyls and RuO₄), for each molecule of precursor, the mean absolute error was 1.57 eV (47% of the mean size) in rev-vdW-DF2, 1.59 (47%) in r²SCAN+rVV10, 1.94 (57%) in optB88-vdW and 1.76 (52%) in RPBE. Every one was too far uphill in every method, so the methods' spread doesn't show this error. VASP repeated three of them in all but RPBE, and was a further 0.05 to 0.36 eV uphill (2% to 13% of the error). In rev-vdW-DF2, 93 differences between them of over 0.3 eV (5.1 on average) were 15% off, and 95% had the right sign. So rev-vdW-DF2 missed our pass mark (0.5 eV and 15%). For 3 that burn two precursors' ligands, the mean absolute error was 5.53 eV (8.9% of the mean size) in rev-vdW-DF2, 4.46 (7.1%) in r²SCAN+rVV10, 5.67 (9.1%) in optB88-vdW and 4.88 (7.8%) in RPBE. So rev-vdW-DF2 missed our pass mark (the same).", "Against 15 barriers of small molecules on Ru, Rh, Ir and NiAl, derived from measurements (three are those of functionals that match molecular beams, one of them RPBE), the mean absolute error was 0.41 eV (46% of the mean size) in rev-vdW-DF2, 0.50 (55%) in r²SCAN+rVV10, 0.35 (39%) in optB88-vdW and 0.16 (18%) in RPBE. On average rev-vdW-DF2 put the 7 from the gas 0.56 eV (77%) too low, the 5 splittings on the surface 0.29 eV (31%) too low and the 3 recombinations 0.28 eV (22%) too high. In rev-vdW-DF2, 29 differences between them of over 0.2 eV (0.87 on average) were 58% off, and 86% had the right sign. So rev-vdW-DF2 missed our pass mark (0.2 eV and 25%, with differences under 50% off and 85% right in sign). RPBE met it. Trends between faces are barely tested. No measured case had a halogen, a precursor or a large ligand, or was on Mo or a silicide.", "Against 9 binding energies of H, O and small molecules on Ru, Rh and Ir, derived from measurements, the mean absolute error was 0.33 eV (29% of the mean size) in rev-vdW-DF2, 0.49 (43%) in r²SCAN+rVV10, 0.33 (29%) in optB88-vdW and 0.29 (25%) in RPBE. In rev-vdW-DF2, all of them were too strong. RPBE's error is mostly that of NH₃ and two alkanes, which it binds too weakly or not at all. In rev-vdW-DF2, 7 differences between them of over 0.2 eV (0.61 on average) were 25% off, and 100% had the right sign. So rev-vdW-DF2 missed our pass mark (0.2 eV and 25%, with differences under 50% off and 85% right in sign). Trends between faces are barely tested. No measured case had a halogen, a precursor or a large ligand, or was on Mo or a compound."], "this_network": {"fragments": 94, "steps": {"with a saddle": 122, "with no saddle on their lowest proposed path": 2, "with an estimated top": 4, "dropped, since a fragment of theirs falls apart by itself": 2, "left out for want of a value": 1}, "layers": 16, "left_out": ["AlH(hfac)* → AlH* + hfac*"]}, "how_steps_are_given": "Each functional's list is the reaction energy and the barrier (electronic, in eV), and log10 of the rate constant per second at 200, 300 and 400 °C. All are for the bare face, and count from reactants that lie apart, so crowding changes them. A rate is the constant times each reactant's coverage, and a landing's is for one site at its dose's pressure. The bonds and the prefactor are rev-vdW-DF2's, and the prefactor goes with the electronic barrier at 300 °C. The lists of fastest steps rank only scissions, chosen transfers and desorption, and not additions or most other reverse steps, which may be faster.", "cycle": {"simulation": "rev-vdW-DF2's at 400 °C", "outcome": "no growth of CuAl", "route": "A closed route for one unit of film, which doesn't run at any useful rate. It's pieced together from the commonest steps in any of that simulation's cycles, with a preference for taking up a co-reactant and for ordinary by-products.", "net": {"reaction": "Cu(hfac)2(g) + [AlCl3]2(g) + 21/2 H2(g) → CuAl(s) + Al(hfac)Cl2(g) + CH3CCH(g) + C2H4(g) + 4 HCl(g) + 2 H2O(g) + 6 HF(g)", "electronic energy, and free energy at 200, 300 and 400 °C with each gas at 1 bar, in eV": {"rev-vdW-DF2": [-0.74, -2.59, -3.2, -3.78], "r²SCAN+rVV10": [-0.41, -2.26, -2.87, -3.45], "optB88-vdW": [-0.2, -2.05, -2.66, -3.25], "RPBE": [-2.28, -4.13, -4.74, -5.32]}, "agreement": "The functionals agree on the sign at 300 °C, where they differ by up to 2.08 eV, or 62% of its mean size.", "by_other_methods": {"about": "Enthalpy at 298 K, partly from measurement. The gases and the solid's free atoms are in each method, in Gaussians, with rev-vdW-DF2's vibrations. The atoms condense by their elements' measured enthalpies of sublimation (CRC Handbook, 2000), and a compound forms from its elements in rev-vdW-DF2. It has no spin–orbit coupling, whose lowering of a heavy atom would put deposition further downhill. No rate or simulation uses it. Against the tabulated enthalpies of 12 reductions of gaseous halides and oxides by H₂, the mean absolute error was 0.46 eV (20% of the mean size) in ωB97M-V, 0.55 (23%) in ωB97M(2) and 0.35 (15%) in CCSD(T). So ωB97M-V missed our pass mark (0.5 eV and 15%). On the 26 reactions by which the slabs' methods were checked, the mean absolute error was 0.72 eV (21% of the mean size) in ωB97M-V, 0.85 (25%) in ωB97M(2) and 0.32 (9.4%) in CCSD(T). On the 3 that burn ligands, the mean absolute error was 1.68 eV (2.7% of the mean size) in ωB97M-V, 1.68 (2.7%) in ωB97M(2) and 0.32 (2.1%) in CCSD(T) (on the 1 that gave a value). No scored case had Rh or Ir.", "enthalpy_at_25_°C_eV": {"ωB97M-V": -0.3, "ωB97M(2)": -0.65}}}, "doses": [{"dose": "Cu(hfac)2", "sum": "CuAl(s) + Cu(hfac)2(g) → 2 Cu(s) + Al(hfac)* + CC(O)CHC(C)O* + 6 F*", "steps": [{"step": "Cu(hfac)2(g) → Cu(hfac)2*", "rev-vdW-DF2": [-5.24, 0.0, 3.6, 3.5, 3.5], "r²SCAN+rVV10": [-5.44, 0.0, 3.6, 3.5, 3.5], "optB88-vdW": [-5.73, 0.0, 3.6, 3.5, 3.5], "RPBE": [-2.63, 0.0, 3.6, 3.5, 3.5]}, {"step": "Cu(hfac)2* → Cu(CF2C(O)CHC(CF3)O)(hfac)* + F*, with no saddle by assumption", "note": "Many starts of Cu(hfac)2* fell apart as they relaxed on the learned potential PET-MAD, so the simulation lets it split and rejoin with no saddle, beside any path that has one. DFT didn't test that.", "reaction_energy_eV": {"rev-vdW-DF2": -2.26, "r²SCAN+rVV10": -2.28, "optB88-vdW": -2.41, "RPBE": -2.24}}, {"step": "Cu(CF2C(O)CHC(CF3)O)(hfac)* → Cu(hfac)* + CF2C(O)CHC(CF3)O*", "rev-vdW-DF2": [-1.1, 0.16, 10.8, 11.1, 11.4], "r²SCAN+rVV10": [-0.96, 0.19, 10.5, 10.9, 11.2], "optB88-vdW": [-1.09, 0.15, 10.9, 11.2, 11.4], "RPBE": [0.1, 11.5, 11.7, 11.9], "bonds_at_the_saddle": "Cu–C 2.85 Å", "log10_prefactor": 12.6}, {"step": "Cu(hfac)* → Cu* + hfac*", "rev-vdW-DF2": [0.12, 0.83, 4.0, 5.5, 6.6], "r²SCAN+rVV10": [0.44, 1.15, 0.6, 2.8, 4.3], "optB88-vdW": [0.05, 0.77, 4.7, 6.1, 7.1], "RPBE": [0.01, 0.69, 5.6, 6.8, 7.7], "bonds_at_the_saddle": "Cu–O 3.54 Å", "log10_prefactor": 12.9}, {"step": "CF2C(O)CHC(CF3)O* → CF3C(O)CHC(CF)O* + F*", "note": "Its lowest proposed path had no saddle. Any further barrier is the height of a pose on that path over the lowest one.", "rev-vdW-DF2": [-1.8, 0.08, 12.2, 12.3, 12.4], "r²SCAN+rVV10": [-1.74, 0.1, 12.0, 12.1, 12.2], "optB88-vdW": [-1.96, 0.04, 12.5, 12.6, 12.6], "RPBE": [-1.72, 0.14, 11.5, 11.7, 11.9], "log10_prefactor": 13.0}, {"step": "CF3C(O)CHC(CF)O* → CF2C(O)CHC(CF)O* + F*", "rev-vdW-DF2": [-1.53, 0.24, 10.1, 10.5, 10.8], "r²SCAN+rVV10": [-1.55, 0.23, 10.2, 10.6, 10.9], "optB88-vdW": [-1.69, 0.21, 10.4, 10.7, 11.0], "RPBE": [-1.03, 0.4, 8.4, 9.2, 9.7], "bonds_at_the_saddle": "C–F 1.58 Å", "log10_prefactor": 12.6}, {"step": "CF2C(O)CHC(CF)O* → CC(O)CHC(CF2)O* + F*", "rev-vdW-DF2": [-2.48, 0.4, 8.9, 9.6, 10.2], "r²SCAN+rVV10": [-2.61, 0.4, 8.9, 9.6, 10.2], "optB88-vdW": [-2.48, 0.42, 8.6, 9.4, 10.0], "RPBE": [-2.77, 0.37, 9.2, 9.9, 10.4], "bonds_at_the_saddle": "C–F 1.72 Å", "log10_prefactor": 13.1}, {"step": "CC(O)CHC(CF2)O* → CC(O)CHC(CF)O* + F*", "rev-vdW-DF2": [-1.58, 0.18, 11.2, 11.5, 11.7], "r²SCAN+rVV10": [-1.69, 0.16, 11.5, 11.7, 11.9], "optB88-vdW": [-1.72, 0.12, 11.9, 12.1, 12.2], "RPBE": [-1.39, 0.28, 10.2, 10.7, 11.0], "bonds_at_the_saddle": "C–F 1.82 Å", "log10_prefactor": 13.1}, {"step": "CC(O)CHC(CF)O* → CC(O)CHC(C)O* + F*", "rev-vdW-DF2": [-2.13, 0.15, 12.2, 12.4, 12.6], "r²SCAN+rVV10": [-2.06, 0.29, 10.7, 11.2, 11.5], "optB88-vdW": [-2.17, 0.09, 12.8, 12.9, 13.0], "RPBE": [-2.11, 0.1, 12.8, 12.9, 13.0], "bonds_at_the_saddle": "C–F 1.93 Å", "log10_prefactor": 13.7}, {"step": "Cu* → Cu(s)", "reaction_energy_eV": {"rev-vdW-DF2": -0.56, "r²SCAN+rVV10": -0.84, "optB88-vdW": -0.5, "RPBE": -0.47}}, {"step": "CuAl(s) → Cu(s) + Al*", "reaction_energy_eV": {"rev-vdW-DF2": 0.6, "r²SCAN+rVV10": 0.85, "optB88-vdW": 0.48, "RPBE": 0.65}}, {"step": "Al* + hfac* → Al(hfac)*", "rev-vdW-DF2": [-0.4, 2.2, 4.1, 5.4], "r²SCAN+rVV10": [-0.58, 1.03, 2.1, 4.0, 5.3], "optB88-vdW": [-0.32, 1.1, 1.4, 3.4, 4.8], "RPBE": [-0.17, 1.23, 0.0, 2.2, 3.8], "bonds_at_the_saddle": "Al–O 3.64 Å", "log10_prefactor": 13.1}]}, {"dose": "AlCl3", "sum": "2 Cu(s) + Al(hfac)* + [AlCl3]2(g) + CC(O)CHC(C)O* → 2 CuAl(s) + Al(hfac)Cl2(g) + CCCHC(C)O* + 4 Cl* + O*", "steps": [{"step": "CC(O)CHC(C)O* → CCCHC(C)O* + O*", "rev-vdW-DF2": [-0.87, 0.96, 3.5, 5.2, 6.5], "r²SCAN+rVV10": [-0.66, 1.09, 2.1, 4.1, 5.5], "optB88-vdW": [-1.11, 0.77, 5.5, 6.9, 7.9], "RPBE": [-0.94, 0.9, 4.1, 5.8, 6.9], "bonds_at_the_saddle": "C–O 1.90 Å", "log10_prefactor": 13.7}, {"step": "[AlCl3]2(g) → 2 AlCl3*", "rev-vdW-DF2": [-3.16, 0.0, 4.6, 3.9, 2.5], "r²SCAN+rVV10": [-3.32, 0.0, 4.7, 4.5, 3.7], "optB88-vdW": [-3.26, 0.0, 4.7, 4.1, 2.8], "RPBE": [-1.91, 0.0, 2.6, 1.1, 0.0]}, {"step": "AlCl3* → AlCl2* + Cl*", "times": "2", "rev-vdW-DF2": [0.15, 0.56, 7.0, 8.0, 8.7], "r²SCAN+rVV10": [0.25, 0.76, 4.9, 6.3, 7.2], "optB88-vdW": [0.13, 0.55, 7.1, 8.1, 8.8], "RPBE": [0.26, 0.75, 5.0, 6.4, 7.3], "bonds_at_the_saddle": "Al–Cl 2.87 Å", "log10_prefactor": 12.9}, {"step": "AlCl2* → AlCl* + Cl*", "times": "2", "rev-vdW-DF2": [0.0, 0.42, 8.9, 9.7, 10.2], "r²SCAN+rVV10": [0.17, 0.71, 5.9, 7.2, 8.1], "optB88-vdW": [-0.07, 0.31, 10.1, 10.6, 11.1], "RPBE": [-0.07, 0.23, 11.0, 11.4, 11.7], "bonds_at_the_saddle": "Al–Cl 3.27 Å", "log10_prefactor": 13.4}, {"step": "AlCl* → Al* + Cl*", "times": "2", "rev-vdW-DF2": [-0.11, 0.31, 9.3, 9.9, 10.3], "r²SCAN+rVV10": [-0.07, 0.44, 7.8, 8.7, 9.2], "optB88-vdW": [-0.15, 0.29, 9.5, 10.0, 10.4], "RPBE": [-0.2, 0.31, 9.2, 9.8, 10.2], "bonds_at_the_saddle": "Al–Cl 3.21 Å", "log10_prefactor": 12.6}, {"step": "Al(hfac)* + Cl* → Al(hfac)Cl*", "rev-vdW-DF2": [-0.51, 0.12, 10.6, 10.9, 11.0], "r²SCAN+rVV10": [-0.73, 0.17, 10.1, 10.4, 10.7], "optB88-vdW": [-0.5, 0.12, 10.7, 10.9, 11.1], "RPBE": [-0.52, 0.28, 9.0, 9.5, 9.9], "bonds_at_the_saddle": "Al–Cl 3.28 Å", "log10_prefactor": 12.0}, {"step": "Al(hfac)Cl* + Cl* → Al(hfac)Cl2*", "rev-vdW-DF2": [0.27, 0.32, 8.5, 9.1, 9.5], "r²SCAN+rVV10": [0.27, 0.38, 7.9, 8.6, 9.1], "optB88-vdW": [0.29, 0.32, 8.5, 9.1, 9.5], "RPBE": [0.43, 0.47, 6.9, 7.8, 8.4], "bonds_at_the_saddle": "Al–Cl 3.27 Å", "log10_prefactor": 12.0}, {"step": "Al(hfac)Cl2* → Al(hfac)Cl2(g)", "rev-vdW-DF2": [3.14, 3.14, -14.0, -8.3, -4.3], "r²SCAN+rVV10": [3.35, 3.35, -16.3, -10.1, -5.8], "optB88-vdW": [3.42, 3.42, -17.0, -10.7, -6.3], "RPBE": [1.1, 1.1, 7.7, 9.7, 11.0], "log10_prefactor": 19.3}, {"step": "Cu(s) + Al* → CuAl(s)", "times": "2", "reaction_energy_eV": {"rev-vdW-DF2": -0.6, "r²SCAN+rVV10": -0.85, "optB88-vdW": -0.48, "RPBE": -0.65}}]}, {"dose": "H2", "sum": "CCCHC(C)O* + 21/2 H2(g) + 4 Cl* + 6 F* + O* → CH3CCH(g) + C2H4(g) + 4 HCl(g) + 2 H2O(g) + 6 HF(g)", "steps": [{"step": "CCCHC(C)O* → CHCC* + CCO*", "rev-vdW-DF2": [0.82, 1.5, -1.4, 1.3, 3.3], "r²SCAN+rVV10": [0.83, 1.46, -1.0, 1.6, 3.5], "optB88-vdW": [0.73, 1.5, -1.4, 1.4, 3.3], "RPBE": [0.56, 1.14, 2.5, 4.5, 6.0], "bonds_at_the_saddle": "C–C 2.09 Å", "log10_prefactor": 14.5}, {"step": "CCO* → C2* + O*", "rev-vdW-DF2": [-0.35, 0.79, 4.6, 6.0, 7.0], "r²SCAN+rVV10": [-0.41, 0.9, 3.5, 5.1, 6.2], "optB88-vdW": [-0.48, 0.73, 5.3, 6.5, 7.4], "RPBE": [-0.19, 1.17, 0.6, 2.7, 4.1], "bonds_at_the_saddle": "C–O 1.77 Å", "log10_prefactor": 13.0}, {"step": "H2(g) → H2*", "times": "21/2", "rev-vdW-DF2": [-0.05, 0.0, 5.8, 5.7, 5.7], "r²SCAN+rVV10": [-0.05, 0.0, 5.8, 5.7, 5.7], "optB88-vdW": [-0.06, 0.0, 5.8, 5.7, 5.7], "RPBE": [0.01, 0.01, 5.8, 5.7, 5.7]}, {"step": "H2* → 2 H*", "times": "21/2", "rev-vdW-DF2": [-0.36, 0.49, 6.2, 6.9, 7.3], "r²SCAN+rVV10": [-0.34, 0.64, 4.6, 5.6, 6.2], "optB88-vdW": [-0.46, 0.47, 6.5, 7.1, 7.5], "RPBE": [-0.26, 0.63, 4.7, 5.7, 6.3], "bonds_at_the_saddle": "H–H 0.97 Å", "log10_prefactor": 11.2}, {"step": "CHCC* + H* → CH2CC*", "rev-vdW-DF2": [-0.56, 0.68, 6.1, 7.3, 8.1], "r²SCAN+rVV10": [-0.63, 0.71, 5.7, 7.0, 7.9], "optB88-vdW": [-0.45, 0.74, 5.4, 6.7, 7.6], "RPBE": [-0.51, 0.66, 6.3, 7.5, 8.3], "bonds_at_the_saddle": "C–H 1.72 Å", "log10_prefactor": 13.2}, {"step": "CH2CC* + H* → CH3CC*", "rev-vdW-DF2": [-0.06, 1.26, -0.5, 1.8, 3.5], "r²SCAN+rVV10": [-0.13, 1.23, -0.2, 2.1, 3.7], "optB88-vdW": [-0.03, 1.38, -1.7, 0.8, 2.6], "RPBE": [-0.42, 1.34, -1.3, 1.2, 2.9], "bonds_at_the_saddle": "C–H 1.68 Å", "log10_prefactor": 12.9}, {"step": "CH3CC* + H* → CH3CCH*", "rev-vdW-DF2": [-0.78, 0.79, 3.9, 5.3, 6.3], "r²SCAN+rVV10": [-0.76, 0.82, 3.6, 5.0, 6.1], "optB88-vdW": [-0.75, 0.9, 2.7, 4.3, 5.4], "RPBE": [-0.77, 1.06, 1.0, 2.9, 4.2], "bonds_at_the_saddle": "C–H 1.83 Å", "log10_prefactor": 12.2}, {"step": "CH3CCH* → CH3CCH(g)", "rev-vdW-DF2": [1.94, 1.94, -3.0, 0.5, 2.9], "r²SCAN+rVV10": [1.94, 1.94, -2.9, 0.5, 2.9], "optB88-vdW": [2.07, 2.07, -4.3, -0.6, 1.9], "RPBE": [1.35, 1.35, 3.3, 5.7, 7.3], "log10_prefactor": 17.6}, {"step": "C2* + H* → CHC*", "rev-vdW-DF2": [-0.29, 0.59, 6.5, 7.6, 8.3], "r²SCAN+rVV10": [-0.19, 0.69, 5.5, 6.8, 7.6], "optB88-vdW": [-0.25, 0.66, 5.8, 7.0, 7.9], "RPBE": [-0.43, 0.7, 5.4, 6.6, 7.5], "bonds_at_the_saddle": "C–H 1.77 Å", "log10_prefactor": 12.8}, {"step": "CHC* + H* → C2H2*", "rev-vdW-DF2": [-0.93, 0.63, 5.5, 6.6, 7.4], "r²SCAN+rVV10": [-0.93, 0.64, 5.4, 6.5, 7.3], "optB88-vdW": [-0.89, 0.76, 4.1, 5.5, 6.5], "RPBE": [-0.95, 0.85, 3.1, 4.7, 5.7], "bonds_at_the_saddle": "C–H 1.67 Å", "log10_prefactor": 12.2}, {"step": "C2H2* + H* → CH2CH*", "rev-vdW-DF2": [-0.24, 0.78, 4.9, 6.3, 7.3], "r²SCAN+rVV10": [-0.21, 0.87, 4.0, 5.5, 6.6], "optB88-vdW": [-0.16, 0.85, 4.2, 5.7, 6.8], "RPBE": [-0.18, 0.85, 4.2, 5.7, 6.8], "bonds_at_the_saddle": "C–H 1.55 Å", "log10_prefactor": 13.2}, {"step": "CH2CH* + H* → C2H4*", "rev-vdW-DF2": [-0.82, 0.51, 7.8, 8.8, 9.5], "r²SCAN+rVV10": [-1.0, 0.4, 9.0, 9.8, 10.3], "optB88-vdW": [-0.73, 0.59, 6.9, 8.1, 8.8], "RPBE": [-0.92, 0.5, 8.0, 8.9, 9.5], "bonds_at_the_saddle": "C–H 1.92 Å", "log10_prefactor": 13.3}, {"step": "C2H4* → C2H4(g)", "rev-vdW-DF2": [1.38, 1.38, 2.6, 5.0, 6.7], "r²SCAN+rVV10": [1.38, 1.38, 2.6, 5.1, 6.8], "optB88-vdW": [1.48, 1.48, 1.5, 4.2, 6.0], "RPBE": [0.81, 0.81, 8.6, 10.0, 11.0], "log10_prefactor": 17.2}, {"step": "Cl* + H* → HCl*", "times": "4", "rev-vdW-DF2": [1.66, 1.69, -4.7, -1.6, 0.5], "r²SCAN+rVV10": [1.69, 1.73, -5.1, -2.0, 0.2], "optB88-vdW": [1.81, 1.86, -6.5, -3.1, -0.8], "RPBE": [1.66, 1.71, -4.9, -1.8, 0.4], "bonds_at_the_saddle": "Cl–H 1.47 Å", "log10_prefactor": 13.2}, {"step": "HCl* → HCl(g)", "times": "4", "rev-vdW-DF2": [0.33, 0.33, 11.0, 11.5, 11.9], "r²SCAN+rVV10": [0.34, 0.34, 10.8, 11.4, 11.8], "optB88-vdW": [0.35, 0.35, 10.8, 11.4, 11.8], "RPBE": [-0.02, 0.0, 13.0, 13.1, 13.1], "log10_prefactor": 14.4}, {"step": "F* + H* → HF*", "times": "6", "rev-vdW-DF2": [1.7, 1.77, -5.6, -2.2, 0.1], "r²SCAN+rVV10": [1.68, 1.75, -5.3, -2.0, 0.3], "optB88-vdW": [1.9, 1.97, -7.7, -4.0, -1.4], "RPBE": [1.69, 1.82, -5.7, -2.5, -0.2], "bonds_at_the_saddle": "F–H 1.20 Å", "log10_prefactor": 13.3}, {"step": "HF* → HF(g)", "times": "6", "rev-vdW-DF2": [0.42, 0.42, 10.6, 11.3, 11.8], "r²SCAN+rVV10": [0.51, 0.51, 9.7, 10.6, 11.2], "optB88-vdW": [0.42, 0.42, 10.6, 11.3, 11.8], "RPBE": [0.16, 0.16, 13.0, 13.1, 13.1], "log10_prefactor": 15.0}, {"step": "H* + O* → OH*", "times": "2", "rev-vdW-DF2": [0.05, 1.01, 2.9, 4.7, 5.9], "r²SCAN+rVV10": [-0.08, 0.96, 3.4, 5.1, 6.3], "optB88-vdW": [0.21, 1.17, 1.2, 3.3, 4.7], "RPBE": [-0.01, 1.03, 2.6, 4.5, 5.7], "bonds_at_the_saddle": "O–H 1.45 Å", "log10_prefactor": 13.5}, {"step": "OH* + H* → H2O*", "times": "2", "rev-vdW-DF2": [0.88, 1.3, -0.4, 2.0, 3.7], "r²SCAN+rVV10": [0.74, 1.37, -1.1, 1.4, 3.2], "optB88-vdW": [1.41, -1.5, 1.1, 2.9], "RPBE": [0.77, 1.29, -0.2, 2.1, 3.7], "bonds_at_the_saddle": "O–H 1.32 Å", "log10_prefactor": 13.4}, {"step": "H2O* → H2O(g)", "times": "2", "rev-vdW-DF2": [0.76, 0.76, 8.1, 9.4, 10.2], "r²SCAN+rVV10": [0.89, 0.89, 6.8, 8.3, 9.3], "optB88-vdW": [0.76, 0.76, 8.1, 9.3, 10.2], "RPBE": [0.42, 0.42, 11.7, 12.4, 12.8], "log10_prefactor": 16.0}]}]}, "competing_reactions": {"fastest_steps_of_each_reactant_and_ligand": {"Cu(hfac)2*": [{"step": "Cu(hfac)2* → Cu(CF2C(O)CHC(CF3)O)(hfac)* + F*, with no saddle by assumption", "values": "as above"}, {"step": "Cu(hfac)2* → Cu(hfac)* + hfac*", "rev-vdW-DF2": [-1.48, 0.28, 9.8, 10.3, 10.7], "r²SCAN+rVV10": [-1.35, 0.53, 7.2, 8.2, 8.9], "optB88-vdW": [-1.54, 0.2, 10.7, 11.1, 11.3], "RPBE": [-1.23, 0.13, 11.5, 11.7, 11.9], "bonds_at_the_saddle": "Cu–O 3.65 Å", "log10_prefactor": 12.8}, {"step": "Cu(hfac)2* → Cu(CF3C(O)CC(CF3)O)(hfac)* + H*", "note": "Its top isn't a converged saddle, but is held where a learned potential's was. In DFT further bonds parted beyond its top.", "rev-vdW-DF2": [-0.17, 3.9, 5.5, 6.7], "r²SCAN+rVV10": [-0.08, 1.22, 2.4, 4.2, 5.6], "optB88-vdW": [-0.26, 1.12, 3.4, 5.1, 6.3], "RPBE": [0.01, 1.41, 0.3, 2.5, 4.1], "log10_prefactor": 14.9}, {"step": "Cu(hfac)2* → Cu(hfac)2(g)", "rev-vdW-DF2": [5.24, 5.24, -36.1, -26.5, -19.7], "r²SCAN+rVV10": [5.44, 5.44, -38.3, -28.3, -21.2], "optB88-vdW": [5.73, 5.73, -41.3, -30.7, -23.4], "RPBE": [2.63, 2.63, -8.3, -3.5, -0.2], "log10_prefactor": 19.6}], "AlCl3*": [{"step": "AlCl3* → AlCl2* + Cl*", "values": "as above"}, {"step": "AlCl3* → AlCl3(g)", "rev-vdW-DF2": [2.21, 2.21, -6.3, -2.4, 0.3], "r²SCAN+rVV10": [2.38, 2.38, -8.1, -3.8, -0.9], "optB88-vdW": [2.28, 2.28, -7.0, -3.0, -0.2], "RPBE": [1.41, 1.41, 2.2, 4.6, 6.3], "log10_prefactor": 17.1}], "H2*": [{"step": "H2* → H2(g)", "rev-vdW-DF2": [0.05, 0.05, 12.0, 12.0, 11.9], "r²SCAN+rVV10": [0.05, 0.05, 12.1, 12.0, 11.9], "optB88-vdW": [0.06, 0.06, 11.9, 11.9, 11.8], "RPBE": [-0.01, 0.0, 12.7, 12.5, 12.4], "log10_prefactor": 12.4}, {"step": "H2* → 2 H*", "values": "as above"}], "hfac*": [{"step": "hfac* → CF2C(O)CHC(CF3)O* + F*", "rev-vdW-DF2": [-1.87, 0.01, 12.6, 12.6, 12.6], "r²SCAN+rVV10": [-1.89, 0.0, 12.9, 12.8, 12.8], "optB88-vdW": [-1.96, 0.0, 12.7, 12.7, 12.7], "RPBE": [-2.03, 0.06, 12.0, 12.1, 12.1], "bonds_at_the_saddle": "C–F 1.57 Å", "log10_prefactor": 12.6}, {"step": "hfac* → CF3C(O)CC(CF3)O* + H*", "rev-vdW-DF2": [0.68, 1.77, -3.5, -0.4, 1.7], "r²SCAN+rVV10": [0.75, 1.81, -3.9, -0.8, 1.4], "optB88-vdW": [0.67, 1.91, -4.9, -1.7, 0.6], "RPBE": [0.55, 1.67, -2.4, 0.5, 2.5], "bonds_at_the_saddle": "C–H 1.56 Å", "log10_prefactor": 15.1}]}, "the_precursor_alone": {"about": "One dose and purge of the precursor on the clean face at 400 °C, in rev-vdW-DF2's simulation.", "gases_given_off_less_taken_up_per_nm2": {"Cu(hfac)2(g)": -0.64}, "left_on_each_nm2": {"F*": 7.2, "O*": 0.98, "CCCHC(C)O*": 0.98, "Al*": 0.82, "Cu*": 0.29, "CC(O)CHC(C)O*": 0.22}, "one_of_its_routes": "4/5 CuAl(s) + Cu(hfac)2(g) → 1/5 Cu9Al4(s) + 2 CC(O)CHC(C)O* + 12 F*", "steps": [{"step": "Cu(hfac)2(g) → Cu(hfac)2*", "values": "as above"}, {"step": "Cu(hfac)2* → Cu(CF2C(O)CHC(CF3)O)(hfac)* + F*, with no saddle by assumption", "values": "as above"}, {"step": "Cu(CF2C(O)CHC(CF3)O)(hfac)* → Cu(hfac)* + CF2C(O)CHC(CF3)O*", "values": "as above"}, {"step": "Cu(hfac)* → Cu* + hfac*", "values": "as above"}, {"step": "hfac* → CF2C(O)CHC(CF3)O* + F*", "values": "as above"}, {"step": "CF2C(O)CHC(CF3)O* → CF3C(O)CHC(CF)O* + F*", "times": "2", "values": "as above"}, {"step": "CF3C(O)CHC(CF)O* → CF2C(O)CHC(CF)O* + F*", "times": "2", "values": "as above"}, {"step": "CF2C(O)CHC(CF)O* → CC(O)CHC(CF2)O* + F*", "times": "2", "values": "as above"}, {"step": "CC(O)CHC(CF2)O* → CC(O)CHC(CF)O* + F*", "times": "2", "values": "as above"}, {"step": "CC(O)CHC(CF)O* → CC(O)CHC(C)O* + F*", "times": "2", "values": "as above"}, {"step": "Cu* → Cu(s)", "values": "as above"}, {"step": "9/5 CuAl(s) → 1/5 Cu9Al4(s) + Al*", "times": "4/9", "reaction_energy_eV": {"rev-vdW-DF2": 0.4, "r²SCAN+rVV10": 0.63, "optB88-vdW": 0.31, "RPBE": 0.45}}, {"step": "9/4 Cu(s) + Al* → 1/4 Cu9Al4(s)", "times": "4/9", "reaction_energy_eV": {"rev-vdW-DF2": -0.84, "r²SCAN+rVV10": -1.13, "optB88-vdW": -0.69, "RPBE": -0.91}}]}, "by_thermodynamics": {"about": "Each reactant's most favourable overall reaction by itself or with the film, whatever its rate, among the calculated solids and this network's gases, by rev-vdW-DF2's free energy at 300 °C.", "Cu(hfac)2": {"reaction": "178/5 CuAl(s) + Cu(hfac)2(g) → 61/15 Cu9Al4(s) + 4/3 Al2O3(s) + 19/6 Al4C3(s) + 4 AlF3(s) + 1/2 CH4(g)", "electronic energy, and free energy at 200, 300 and 400 °C with each gas at 1 bar, in eV": {"rev-vdW-DF2": [-48.49, -46.84, -46.42, -46.05], "r²SCAN+rVV10": [-52.62, -50.97, -50.56, -50.18], "optB88-vdW": [-52.23, -50.59, -50.17, -49.8], "RPBE": [-39.83, -38.19, -37.77, -37.4]}, "agreement": "The functionals agree on the sign at 300 °C, where they differ by up to 12.79 eV, or 28% of its mean size."}, "AlCl3": {"reaction": "AlCl3(g) → 1/2 [AlCl3]2(g)", "electronic energy, and free energy at 200, 300 and 400 °C with each gas at 1 bar, in eV": {"rev-vdW-DF2": [-0.63, -0.22, -0.14, -0.06], "r²SCAN+rVV10": [-0.72, -0.3, -0.23, -0.15], "optB88-vdW": [-0.65, -0.24, -0.16, -0.08], "RPBE": [-0.46, -0.05, 0.03, 0.11]}, "agreement": "The functionals disagree on the sign at 300 °C, where they differ by up to 0.26 eV, or 186% of its mean size."}, "H2": "none"}, "decomposition_in_the_gas": {"method": "Single points in Gaussian bases in our DFT code, on PBE0-D3(BJ) structures, for the single steps that a search with the learned potential OrbMol-v2 found likeliest. Saddles have transition-state theory's rates, and bonds that break without one a ceiling, from rejoining at every collision. The rates are for 10 Pa of the vapour in 100 Pa of N2, and are forward ones alone, so less is lost where the products rejoin. Surfaces, chains and routes of several steps aren't counted, and can be far faster. Against 5 measured rates of silanes' and aluminium alkyls' eliminations at high pressure, the rates were off by a mean factor of 18.1 in ωB97M-V, 19.8 in PBE0-D3(BJ) and 86.0 in r²SCAN-D4. As free-energy barriers, in ωB97M-V, 8 differences between them of over 0.2 eV (0.68 on average) were 29% off, and 100% had the right sign. So ωB97M-V missed our pass mark (tenfold, with differences under 50% off and 85% right in sign). No transition metal's rate was checked, nor the slowing at low pressure. These rates aren't in the simulation.", "Cu(hfac)2": {"fastest_at_400_°C": "Cu(hfac)2 → Cu(hfac) + hfac", "log10 of a ceiling on the calculated channels' forward rate per second at 200, 300 and 400 °C": {"ωB97M-V": [-12.0, -6.1, -2.0], "PBE0-D3(BJ)": [-12.3, -6.5, -2.4], "r²SCAN-D4": [-9.9, -5.6, -2.3], "ωB97M(2)": [-8.6, -3.4, 0.3]}}, "AlCl3": {"fastest_at_400_°C": "AlCl3 → AlCl2 + Cl", "log10 of a ceiling on the calculated channels' forward rate per second at 200, 300 and 400 °C": {"ωB97M-V": [-40.4, -30.4, -24.0], "PBE0-D3(BJ)": [-38.6, -28.8, -22.6], "r²SCAN-D4": [-38.8, -29.1, -22.9], "ωB97M(2)": [-39.3, -29.6, -23.4], "CCSD(T)": [-39.3, -29.6, -23.4]}, "notes_on_the_results": {"doubts": ["The splitting of Al2Cl6 isn't counted as decomposition. In ωB97M-V, 0.134% of the formula units in 10 Pa are single AlCl3 at 100 °C, and 99.8% at 400 °C. The total lacks their reactions with each other, and the oligomers' own channels."]}}, "H2": {"fastest_at_400_°C": "H2 → 2 H", "log10 of a ceiling on the calculated channels' forward rate per second at 200, 300 and 400 °C": {"ωB97M-V": [-39.8, -31.6, -25.8], "PBE0-D3(BJ)": [-38.0, -30.1, -24.5], "r²SCAN-D4": [-39.4, -31.3, -25.6], "ωB97M(2)": [-39.8, -31.6, -25.8], "CCSD(T)": [-40.2, -31.9, -26.1]}}}}, "simulated_growth": {"about": "Simulated every 25 °C. Growth is the metal's atoms a nm² in the last cycle, and counts from 0.15. It's unlimited, as in chemical vapour deposition, if it's over 30 or if a dose of the precursor by itself still deposits over a quarter as much after 200 to 1,900 s of it, on the shared steps, which lack any traps or routes that this cycle's add. That deposit may then still be changing, by tenfold or more. What one reactant deposits otherwise is named at about that share, and etching is a net loss of the metal. Such rates assume an endless supply of gas. Self-limited growth needn't be saturated, since the cycle may clear the residues that stop a reactant by itself. A window is where growth is self-limited, the metal's share of the deposit is within 9 at.% of the film's, the precursor doesn't go on depositing with its residues, and no foreign solid is named. One is named only if it's favoured at the end of every dose (in unlimited growth, of the precursor's), among the elements and the incomplete set of compounds, nearly all binary, that were calculated. The face also has to hold over one atom a nm² of each of its foreign elements, even if only in whole ligands, so a solid may be favoured within a window too. Of several, the one that gains most for each of its atoms is named, though another may be more stable. All four functionals put every checked deposition from a halide, a carbonyl or RuO4 too far uphill, by about half of its enthalpy's mean size, so a lack of growth, or etching, may be false even where they agree.", "doubt": "As the precursor lands, a ligand already lets go of much of its hold on the metal, so its binding includes that, and its first barriers aren't those of the whole molecule. Whether a search finds such a form is partly chance, and can make similar precursors' binding differ by over 2 eV. The precursor's carbon has no sink in the model's main runs, so any that stays shuts the face, and limits the growth by assumption. A lack of deposition by the precursor alone, or a window's upper end, is therefore no sign that it's stable. In the other limit, if its carbon can also become graphite with no barrier, which may be too easy, the precursor alone still stops up to 650 °C in rev-vdW-DF2. Other residues, or fragments that don't reach bare C, can still shut the face, so that is no sign of stability either. Near or below the simulated amounts of F* and O*, DFT's layers rebuild the face or react, so their saturation is unsure, and a real face may go on reacting.", "rev-vdW-DF2": {"outcomes": {"50 to 225 °C": "no growth of CuAl, with solid Al2O3 favoured", "250 to 300 °C": "no growth of CuAl, with solid C favoured", "325 °C": "no growth of CuAl, with solid Al2O3 favoured", "350 to 550 °C": "no growth of CuAl", "575 to 600 °C": "etching", "625 to 650 °C": "etching; a dose converts or removes nearly all of the main solid within reach, so the amounts may depend on that assumed depth"}, "°C": [100, 150, 200, 250, 300, 350, 400], "Cu in a cycle": [0, 0, 0, -0.0051, -0.014, 0, 0], "Al in a cycle": [0, 0, -0.016, -0.0059, -0.018, 0, 0], "Cu from the precursor alone, with no sink for its carbon": [0, 0, 0, 0, 0, 0, 0], "Cu from the precursor alone, if its residues can form solids, and its carbon graphite, with no barrier": [0, 0, 0, 0, 0, 0, 0], "still_changing_in_the_last_cycle": "275 to 300 °C", "where_the_film_loses_almost_only_Al,_which_can't_last": "200 and 325 °C", "C left in broken ligands by its first dose": [7.3, 7.1, 7.0, 6.6, 6.2, 6.1, 6.0], "at_400_°C_where_the_cycles_give_no_growth": {"left_on_each_nm2": {"O*": 11, "Cu*": 8.2, "Cl*": 3.7}, "most_limiting_step": "OH* + H* → H2O*, in the dose and purge of H2. Its barrier on the bare face is 1.30 eV. Made ten times faster both ways, it raises the growth a few cycles later from 0.00051 to 0.0024, the most of 26 tried that pile up no residue. Over the last 20 of 200 more cycles the mean growth is 0.0026 with that haste, and 0.00051 without."}}, "r²SCAN+rVV10": {"outcomes": {"50 to 525 °C": "no growth of CuAl, with solid Al2O3 favoured", "550 to 650 °C": "no growth of CuAl"}, "°C": [100, 150, 200, 250, 300, 350, 400], "Cu in a cycle": [0, 0, 0, 0, 0.0059, 0, 0], "Al in a cycle": [0, 0, 0, 0, 0, 0, 0], "Cu from the precursor alone, with no sink for its carbon": [0.0067, 0, 0, 0, 0, 0, 0], "Cu from the precursor alone, if its residues can form solids, and its carbon graphite, with no barrier": [0.0067, 0, 0, 0, 0, 0, 0], "still_changing_in_the_last_cycle": "525 °C", "C left in broken ligands by its first dose": [4.0, 5.7, 6.4, 6.4, 6.3, 6.2, 6.1], "at_400_°C_where_the_cycles_give_no_growth": {"left_on_each_nm2": {"O*": 11, "Cl*": 2.0, "Cu*": 0.28}, "most_limiting_step": "None was confirmed. Making Cl* + H* → HCl* ten times faster both ways raises the growth a few cycles later from 0.00036 to 0.0069, the most of 27 tried that pile up no residue, but that gain fades. Over the last 20 of 200 more cycles the mean growth is 0.00018 with that haste, and 0.00017 without. No other step was followed so long."}}, "optB88-vdW": {"outcomes": {"50 to 225 °C": "no growth of CuAl, with solid Al2O3 favoured", "250 to 275 °C": "no growth of CuAl, with solid C favoured", "300 °C": "no growth of CuAl, with solid Al2O3 favoured", "325 to 525 °C": "no growth of CuAl", "550 to 600 °C": "etching", "625 to 650 °C": "etching; a dose converts or removes nearly all of the main solid within reach, so the amounts may depend on that assumed depth"}, "°C": [100, 150, 200, 250, 300, 350, 400], "Cu in a cycle": [0, 0, 0, -0.019, 0, 0.0067, 0], "Al in a cycle": [0, 0, -0.0061, -0.024, -0.036, 0, 0], "Cu from the precursor alone, with no sink for its carbon": [0, 0, 0, 0, 0, 0, 0], "Cu from the precursor alone, if its residues can form solids, and its carbon graphite, with no barrier": [0, 0, 0, 0, 0, 0, 0.0059], "still_changing_in_the_last_cycle": "200, 250 and 300 °C", "where_the_film_loses_almost_only_Al,_which_can't_last": "175 °C", "C left in broken ligands by its first dose": [7.7, 7.5, 7.0, 6.2, 5.9, 5.9, 5.9], "at_400_°C_where_the_cycles_give_no_growth": {"left_on_each_nm2": {"O*": 10, "Cu*": 8.2, "Cl*": 5.9, "F*": 0.18}, "most_limiting_step": "The face is still slowly filling with O, of which the doses remove less than they bring."}}, "RPBE": {"outcomes": {"50 to 225 °C": "no growth of CuAl, with solid Al2O3 favoured", "250 to 400 °C": "no growth of CuAl, with solid C favoured", "425 to 450 °C": "etching, with solid C favoured", "475 °C": "etching", "500 to 650 °C": "etching; a dose converts or removes nearly all of the main solid within reach, so the amounts may depend on that assumed depth"}, "°C": [100, 150, 200, 250, 300, 350, 400], "Cu in a cycle": [0, 0, -0.018, 0, 0, 0, -0.06], "Al in a cycle": [0, -0.0087, -0.018, -0.0053, 0, 0, -0.06], "Cu from the precursor alone, with no sink for its carbon": [0, 0, 0, 0, 0, 0, 0], "Cu from the precursor alone, if its residues can form solids, and its carbon graphite, with no barrier": [0, 0, 0, 0, 0, 0, 0], "still_changing_in_the_last_cycle": "175 to 225 and 300 °C", "where_the_film_loses_almost_only_Al,_which_can't_last": "150 and 250 to 275 °C", "C left in broken ligands by its first dose": [7.6, 7.0, 6.2, 5.4, 5.0, 5.0, 5.0], "at_400_°C_where_the_cycles_give_no_growth": {"left_on_each_nm2": {"Cu*": 8.2, "O*": 6.3, "Cl*": 3.6, "CCCCC*": 0.76}}}, "rev-vdW-DF2, if every adsorbate crowds every other": {"50 to 650 °C": "no growth of CuAl, with solid Al2O3 favoured"}, "rev-vdW-DF2, if a metal atom can join or leave the film with one halogen, as at a kink": {"50 to 225 °C": "no growth of CuAl, with solid Al2O3 favoured", "250 to 300 °C": "no growth of CuAl, with solid C favoured", "325 °C": "no growth of CuAl, with solid Al2O3 favoured", "350 to 550 °C": "no growth of CuAl", "575 to 600 °C": "etching", "625 to 650 °C": "etching; a dose converts or removes nearly all of the main solid within reach, so the amounts may depend on that assumed depth"}}, "one_simulated_cycle": {"about": "Cycle 69 of rev-vdW-DF2's simulation at 400 °C, on each nm². Only the largest amounts are given.", "doses": [{"dose": "Cu(hfac)2", "gases_given_off_less_taken_up": {}, "left_after_its_purge": {"O*": 11, "Cu*": 8.2, "Cl*": 3.7}, "change_in_solids": {}}, {"dose": "AlCl3", "gases_given_off_less_taken_up": {"AlCl(g)": 0.77, "AlCl3(g)": -0.75, "[AlCl3]2(g)": -0.0099}, "left_after_its_purge": {"O*": 11, "Cu*": 8.2, "Cl*": 5.2}, "change_in_solids": {"Cu(s)": -0.026}}, {"dose": "H2", "gases_given_off_less_taken_up": {"HCl(g)": 1.5, "H2(g)": -0.78, "HF(g)": 0.0061}, "left_after_its_purge": {"O*": 11, "Cu*": 8.2, "Cl*": 3.7}, "change_in_solids": {"Cu(s)": 0.026}}]}, "simulated_window_up_to_400_°C": {"rev-vdW-DF2": "none", "r²SCAN+rVV10": "none", "optB88-vdW": "none", "RPBE": "none", "agreement": "No functional has one.", "rev-vdW-DF2, if every adsorbate crowds every other": "none", "rev-vdW-DF2, if the steps whose tops weren't found have no barrier": "none", "rev-vdW-DF2, if a metal atom can join or leave the film with one halogen, as at a kink": "none"}}